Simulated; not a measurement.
{"formula": "KLi2SiF8", "space_group": "P-1", "property": "band gap", "method": {"name": "HSE06, without phonons or spin–orbit coupling", "program": "dft", "known_error": "We have no test on such magnets, and in our tests on 44 magnetic insulators of 3d metals HSE06 missed the measured gap by 0.7 eV on average."}, "notes": ["The least direct gap is taken within one spin.", "Coordinates of k are in the reciprocal axes of the conventional cell.", "The remaining notes are on the crystal's structure and ground state.", "r²SCAN can choose the wrong magnetic order, or give one to a crystal that really has none."], "caution": "The crystal's structure or ground state is in some doubt; see the notes after the results.", "values": {"band_gap_eV": 4.3, "gap_type": "indirect", "valence_top_at": "Γ", "conduction_bottom_at": "zone-boundary point k = (0, 0.5, 0)", "least_direct_gap_eV": 4.41, "least_direct_gap_at": "zone-boundary point k = (0, 0.5, −0.5)", "sizes_of_the_largest_moments_within_atomic_spheres_μB": {"F": 0.48}}, "structure": {"cell": {"a": 4.47, "b": 4.483, "c": 7.368, "alpha": 94.69, "beta": 92.26, "gamma": 89.85}, "sites": [["K", "1a", 0, 0, 0], ["Li", "2i", 0.4963, 0.5194, 0.6799], ["Si", "1b", 0, 0, 0.5], ["F", "2i", 0.1756, 0.1769, 0.3412], ["F", "2i", 0.1893, 0.205, 0.6713], ["F", "2i", 0.2752, 0.7353, 0.4974], ["F", "2i", 0.4855, 0.6704, 0.9282]], "relaxed_in": "r²SCAN", "starting_structure": "a calculated one from the Alexandria database"}, "ground_state": {"method": "r²SCAN", "program": "dft", "energy_above_hull_meV_per_atom": 57, "band_gap_eV": 2.38, "magnetic_order": "ferromagnetic", "kind_of_order_is_decided_in_this_method": false}, "notes_on_the_results": {"notes": ["Both edges belong to the minority spin.", "The remaining notes are on the crystal's structure and ground state.", "Started from a learned potential's guess instead, DFT relaxes the crystal into another form, with space group C2/m and 12.54 Å³ per atom, which is 8 meV per atom lower, and which the energy above the hull doesn't count.", "The magnetic order is undecided, since the lowest states are too close to rank with confidence."]}, "run_times": {"this_property": ["HSE06 single point with band energies (12 atoms, 60 k-points, bands at 6 k-points, spin-polarised): 35 s on 16 vCPUs (Intel Xeon)."]}}